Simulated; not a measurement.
{"formula": "Sc3Cu4Si2", "space_group": "P-62m", "property": "optical response and colour of a metal", "method": {"name": "r²SCAN", "program": "dft", "known_error": "In our tests on 21 metals, its reflectance near 633 nm missed the measured one by 4 percentage points in the median, but by 19 to 28 in copper, TiN and AuAl₂, and in an earlier test by 38 in VN."}, "notes": ["The spectrum is that of independent particles, without local fields or spin–orbit coupling. The free electrons' damping isn't calculated, but taken as 0.1 eV. The transitions between bands are smeared by 0.1 eV, and their lifetimes, which would smooth peaks and dips, are left out.", "A reflectance is a flat surface's at normal incidence, and the colour is that of its mirror reflection in daylight. They and ε are means over polarisations. The film is free-standing and has that mean ε, and the sunlight is AM1.5G. The sphere is far smaller than the wavelength, and a value for a range is a mean over photon energy.", "r²SCAN puts the filled d bands of Cu too high, so any transitions from them begin too low, in a true metal by some tenths of an eV.", "The lowest plasmon is taken as the first energy at which ε₁ rises through zero with an ε₂ under 2, or under 5 if that zero is sharp. The strongest peak of energy loss can lie far higher. Over 8 eV ε₁ often grazes zero, so the plasmon can be many eV wide, and another zero could have counted. Its energy hasn't been tested against measurement."], "values": {"unscreened_plasma_energy_of_free_electrons_eV": 4.04, "least_unscreened_plasma_energy_over_polarisations_eV": 3.43, "polarisation_of_plasmon_and_onset": "along c", "lowest_plasmon_eV": 15.2, "interband_onset_eV": null, "reflectance_percent": {"450 nm": 52, "550 nm": 51, "633 nm": 50, "650 nm": 50}, "permittivity_at_633_nm": {"ε1": 4.8, "ε2": 20}, "interband_ε2": {"0.5 eV": 23, "0.75 eV": 17, "1 eV": 24, "1.25 eV": 20, "1.5 eV": 20, "2 eV": 20, "3 eV": 12, "5 eV": 9.9}, "colour_CIELAB": {"L*": 77, "a*": 0, "b*": 0, "C*": 0}, "sunlight_absorbed_by_an_opaque_piece_percent": 46, "daylight_through_a_10_nm_film_percent": 23, "width_of_hyperbolic_range_eV": 0.0, "absorption_of_a_small_sphere_in_water_um2_per_um3": {"400 to 700 nm": 17, "700 to 1350 nm": 6.1}, "mean_interband_ε2_from_800_to_2500_nm": 20}, "structure": {"cell": {"a": 6.391, "c": 3.918}, "sites": [["Sc", "3f", 0.4124, 0, 0], ["Cu", "1a", 0, 0, 0], ["Cu", "3g", 0.755, 0, 0.5], ["Si", "2d", "1/3", "2/3", 0.5]], "relaxed_in": "r²SCAN", "starting_structure": "a calculated one from the Alexandria database"}, "ground_state": {"method": "r²SCAN", "program": "dft", "energy_above_hull_meV_per_atom": 3, "magnetic_order": "none"}, "notes_on_the_results": {"notes": ["The free electrons' plasma energy is 4.04 eV (3.4 across c and 5.0 along c). The plasmon is given for light polarised along c, where the crystal conducts best. That polarisation's ε₁ first rises through zero at 1.95 eV, but with an ε₂ of 12 that is too damped to count as a plasmon. The lowest zero that is sharp, or has little loss, is the plasmon at 15.20 eV.", "Up to 8 eV, the mean ε₂ of the transitions between bands has local peaks of 24 at 1.0 eV and 9.8 at 5.1 eV. For light polarised along c, the ε₂ of the transitions between bands is already over 1 at 0.3 eV, the lowest energy that is looked at, so no onset is given. A clear window, in which it stays under 1 just above the plasmon, is looked for only where the plasmon lies under 5 eV.", "At 633 nm, depending on the polarisation, it reflects 53% across c and 45% along c, a contrast of 8 points.", "Between 0.5 and 5 eV, a small sphere of it in water absorbs with its most prominent peak at 4.16 eV, where its cross-section for each volume is 46 μm² per μm³ and ε is −0.24 + 6.8i for the polarisation that absorbs most. The sphere's plasmon needs ε₁ near −3.5 and a small ε₂.", "From 0.79 eV to 1.95 eV, ε₁ is negative for one polarisation and positive for another, and that is the widest of several such stretches. But to count as hyperbolic it has to be larger in size than ε₂ in both, and no such range is 0.05 eV wide. Within that stretch it comes nearest at 1.40 eV, where ε is 10 + 22i across c and −6.1 + 13i along c."]}, "run_times": {"this_property": ["r²SCAN single point with independent-particle optics (9 atoms, 539 k-points, 118 bands, k·p interpolation between the k-points): 73 s on 4 vCPUs (AMD EPYC)."]}}